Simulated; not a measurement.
{"material": "amorphous SiO₂/largely crystalline HfO₂ with an oxide layer of Sm, at 10.9×10¹⁴ cations/cm²", "family": "thinner and thicker dipole layers between amorphous silica and largely crystalline hafnia", "design": {"dopant": "Sm", "codopant": null, "share": 50, "cations": 12}, "added_cations_1e14_per_cm2": {"Sm": 10.88}, "method": "Learned potentials made this structure. NEP89 quenched the two films, and PET-MAD relaxed them, and then, with every mass set to 25 u, melted the middle of the stack at 5000 K, held it at 3200 K for 4.5 ps, cooled it to 1400 K in 9 ps and then to 100 K, and relaxed it. r²SCAN in our DFT code at 500 eV (PAW, Γ point, dipole correction) then relaxed it for up to 12 steps, towards 0.12 eV/Å. Atoms tagged 0 stayed where the potentials put them, and those tagged 2 moved as one body. The undoped stacks' and crystalline oxides' values were calculated beforehand in our DFT code, with the same PAW files. A threshold shift is the vacuum step of a blank, which is the same stack with a layer of HfO₂, less this stack's. The learned potential is poor for open 4f shells, so it melted Y in place of Sm, and only the DFT relaxation tells the two apart. There Sm is trivalent, with its 4f electrons held in the core, so their levels are left out of the gap. The blank's layer has as many cations as this one. What HSE06 adds to the blank is taken from a blank with eight. No cell was tested for whether bonds still join the silica to the hafnia.", "check_against_measurements": "At this dose the method failed its check. With La, Al and Y, mean shifts from the blank were 0.37 V off, where predicting no shift gives 0.29, though the three came out in the measured order. From the stack with no layer, which wasn't the check's zero, they were 0.20 V off. The measured values were interpolated or scaled from other doses, and the other elements and quantities are unchecked at this one. No measured shift was compared for Sm.", "limits": "There is no silicon channel, gate metal or fixed charge, and the layer was put at the interface by hand. The potentials have no explicit long-range electrostatics. PET-MAD's energies favour large dipoles more than r²SCAN's do, so it probably exaggerates differences between layers. The slab's free faces can set its gap. The melt's height is fixed by an assumed volume for each oxide, which the added thickness mostly repeats.", "note": "This is one small glass. Its step scatters from glass to glass by 0.6 to 1.2 V, depending on the layer, so only the mean of many is a prediction. A state's shares are as our DFT code divides it among the atoms, and another division would give other shares.", "caution": "Some of these results are doubtful; see the notes after them.", "zero_of_the_shifts": "The blank only adds HfO₂ to HfO₂, which should shift nothing, yet its vacuum step lies 0.41 ± 0.05 V from that of the stack with no layer, for an unknown cause. So the zero of these shifts is unsure by about that much, and those from the blank were mostly more negative than the measured ones.", "threshold_shift_of_all_cells_V": {"mean": -0.687, "standard_error": 0.083, "cells": 125, "mean_from_the_stack_with_no_layer": -0.275}, "r2SCAN": {"vacuum_step_hafnia_less_silica_eV": -0.711, "slab_gap_eV": 4.26, "highest_filled_state_shares": {"O": 0.94, "Si": 0.0, "Hf": 0.01, "Sm": 0.05}, "lowest_empty_state_shares": {"O": 0.39, "Si": 0.0, "Hf": 0.58, "Sm": 0.03}, "threshold_shift_V": -0.945, "largest_force_left_eV_per_angstrom": 0.068, "dopants": {"Sm": {"effective_coordination_number": 5.36, "oxygen_bond_angstrom": 2.318, "share_of_its_oxygens_on_Si": 0.36, "share_of_its_oxygens_on_Hf": 0.56}}, "Si_O_Si_bridges": 43, "oxygens_on_one_Si": 10, "O_O_bonds": 0}, "structure_from_the_learned_potentials": {"cell_angstrom": [10.5, 10.5, 31.0], "elements": "O Si O O Si O O O O O O O Si Si O O Si Si O O Si O O O O O O Si Si O Si Si O Si Si Si O Si O O O Si Si O O O O O Si Si O O Si Si O O O O O O Si O O O O Si O O O O Si O O O O Hf O O Hf O O O O O O O Hf O O O O O O Hf O O O O Hf O O O Hf Hf O O Hf Hf O O O O O O O O Hf O Hf O Hf Hf O Hf O Hf O Hf O Hf Hf O Hf O O Hf O Hf Hf O O Hf O Hf Sm O O O Sm Sm O Sm O O O Sm O O O Sm O Sm O Sm O O O Sm O Sm O O Sm Sm", "tags": "111010100010011100000100100111111011000101011111000100100001010010110010122222112211112221212122112212111122211111121222122221212111212122211211111111111111111111111111111111", "positions_angstrom": [[4.776, 3.858, 10.398], [3.912, 1.747, 13.44], [8.816, 0.76, 12.207], [10.174, 3.996, 5.402], [5.088, 0.06, 11.404], [6.128, 1.006, 5.88], [5.606, 1.216, 10.377], [4.032, 7.667, 8.503], [0.287, 7.834, 7.718], [8.171, 8.088, 8.068], [6.343, 10.343, 12.488], [9.475, 1.37, 5.793], [5.433, 10.312, 6.774], [3.379, 4.392, 9.755], [0.063, 6.77, 12.024], [9.885, 8.486, 10.037], [9.619, 8.668, 8.468], [2.504, 10.096, 7.036], [2.319, 4.42, 5.78], [2.261, 8.677, 6.234], [0.765, 8.012, 6.174], [6.976, 6.89, 10.166], [1.303, 0.606, 6.663], [10.314, 9.224, 5.563], [7.306, 1.969, 14.123], [5.412, 8.695, 6.457], [7.575, 3.194, 5.704], [3.615, 6.361, 12.047], [7.594, 0.628, 13.336], [5.082, 2.662, 12.791], [6.543, 6.542, 11.673], [8.892, 1.851, 10.992], [10.309, 4.357, 9.996], [4.936, 7.294, 7.199], [5.115, 4.03, 11.982], [0.741, 3.442, 10.959], [6.409, 2.52, 8.006], [6.594, 1.3, 9.068], [6.242, 6.45, 7.646], [2.209, 3.387, 10.301], [8.523, 5.543, 8.626], [0.522, 8.076, 11.143], [10.264, 0.127, 6.447], [8.102, 1.298, 9.68], [2.77, 7.256, 13.033], [2.392, 2.272, 13.468], [6.495, 4.918, 12.024], [8.297, 10.1, 14.384], [9.132, 2.937, 6.11], [0.816, 5.0, 6.034], [6.099, 10.469, 8.257], [2.006, 8.089, 10.389], [6.217, 2.586, 6.381], [9.75, 4.507, 8.5], [5.069, 7.127, 11.896], [9.269, 3.171, 7.715], [0.504, 5.069, 7.632], [4.152, 6.164, 6.323], [0.719, 6.55, 5.47], [4.424, 9.364, 10.507], [3.755, 4.588, 6.553], [3.978, 4.92, 12.738], [2.544, 9.824, 8.628], [3.454, 4.271, 8.117], [0.58, 9.228, 12.265], [7.463, 6.754, 8.639], [8.392, 3.259, 11.482], [0.085, 1.902, 10.867], [3.888, 0.28, 6.633], [4.923, 3.544, 6.055], [3.262, 8.694, 9.549], [9.679, 10.195, 7.91], [8.145, 4.359, 18.055], [2.666, 2.441, 23.578], [10.441, 2.433, 23.773], [4.07, 7.682, 24.068], [2.699, 0.684, 25.529], [7.95, 0.685, 25.529], [6.214, 4.115, 18.619], [4.357, 1.18, 14.864], [10.434, 5.929, 23.777], [7.944, 4.184, 25.544], [3.414, 6.182, 19.686], [1.127, 9.75, 20.141], [0.8, 7.324, 18.474], [5.825, 8.039, 18.44], [9.317, 4.18, 24.068], [2.694, 4.181, 25.538], [0.26, 0.678, 25.588], [6.31, 5.721, 20.134], [2.658, 5.927, 23.581], [6.171, 2.744, 17.114], [7.908, 5.927, 23.583], [10.417, 7.896, 20.178], [7.917, 2.443, 23.582], [10.441, 9.428, 23.769], [4.298, 2.719, 19.201], [3.892, 7.616, 21.966], [1.408, 2.432, 25.16], [7.947, 7.68, 25.534], [1.037, 4.738, 20.671], [5.506, 7.687, 25.598], [7.807, 6.164, 21.427], [10.083, 10.277, 15.789], [6.499, 3.161, 20.508], [3.924, 4.107, 21.874], [4.07, 4.184, 24.068], [6.659, 2.435, 25.165], [5.187, 9.432, 23.776], [9.383, 2.442, 19.889], [2.621, 3.585, 16.375], [1.422, 9.744, 14.699], [9.103, 7.748, 21.955], [8.761, 4.285, 21.793], [10.43, 1.576, 14.805], [0.256, 7.681, 25.593], [5.462, 7.111, 16.82], [5.51, 0.684, 25.59], [9.322, 7.678, 24.065], [5.503, 4.184, 25.597], [8.069, 2.318, 21.462], [4.076, 0.686, 24.064], [2.695, 7.68, 25.535], [6.654, 5.933, 25.168], [5.192, 2.436, 23.775], [5.033, 7.402, 20.141], [5.184, 5.935, 23.782], [2.681, 9.35, 21.45], [2.665, 9.431, 23.58], [4.667, 2.373, 21.065], [2.535, 5.745, 21.415], [6.582, 7.935, 21.405], [1.407, 9.428, 25.16], [9.132, 6.242, 19.878], [7.917, 9.431, 23.581], [9.927, 4.374, 19.552], [0.253, 4.179, 25.594], [9.327, 0.68, 24.063], [6.657, 9.432, 25.162], [3.748, 0.67, 21.839], [9.148, 0.626, 21.954], [1.403, 5.928, 25.164], [6.611, 0.771, 21.325], [7.736, 9.604, 21.499], [4.072, 2.079, 16.989], [3.147, 5.831, 10.52], [9.233, 4.445, 14.891], [1.415, 7.536, 21.458], [9.933, 0.502, 18.997], [3.69, 9.56, 15.19], [3.352, 7.563, 16.695], [2.394, 5.562, 17.455], [7.71, 6.949, 12.705], [3.795, 9.079, 19.862], [0.538, 3.937, 12.483], [1.081, 3.665, 14.83], [0.334, 4.58, 17.841], [3.818, 0.461, 12.379], [7.35, 6.63, 16.179], [9.491, 5.998, 16.62], [0.654, 10.162, 17.437], [8.073, 2.663, 16.022], [3.53, 10.481, 17.078], [2.378, 9.013, 18.173], [8.875, 9.315, 19.825], [1.039, 5.874, 15.49], [5.536, 8.422, 15.216], [0.799, 0.728, 12.962], [4.934, 5.291, 17.54], [9.014, 4.93, 12.666], [8.898, 0.891, 17.05], [9.673, 8.151, 15.487], [0.917, 7.613, 14.056], [7.559, 8.079, 14.572]]}, "structure_after_r2SCAN": {"cell_angstrom": [10.5, 10.5, 31.0], "elements": "O Si O O Si O O O O O O O Si Si O O Si Si O O Si O O O O O O Si Si O Si Si O Si Si Si O Si O O O Si Si O O O O O Si Si O O Si Si O O O O O O Si O O O O Si O O O O Si O O O O Hf O O Hf O O O O O O O Hf O O O O O O Hf O O O O Hf O O O Hf Hf O O Hf Hf O O O O O O O O Hf O Hf O Hf Hf O Hf O Hf O Hf O Hf Hf O Hf O O Hf O Hf Hf O O Hf O Hf Sm O O O Sm Sm O Sm O O O Sm O O O Sm O Sm O Sm O O O Sm O Sm O O Sm Sm", "tags": "111010100010011100000100100111111011000101011111000100100001010010110010122222112211112221212122112212111122211111121222122221212111212122211211111111111111111111111111111111", "positions_angstrom": [[4.761, 3.801, 10.385], [3.957, 1.623, 13.404], [8.856, 0.659, 12.059], [10.174, 3.996, 5.402], [5.134, -0.019, 11.345], [6.128, 1.006, 5.88], [5.633, 1.203, 10.386], [4.032, 7.667, 8.503], [0.287, 7.834, 7.718], [8.171, 8.088, 8.068], [6.399, 10.194, 12.388], [9.475, 1.37, 5.793], [5.433, 10.312, 6.774], [3.38, 4.372, 9.748], [0.155, 6.592, 11.902], [9.875, 8.417, 10.025], [9.619, 8.668, 8.468], [2.504, 10.096, 7.036], [2.319, 4.42, 5.78], [2.261, 8.677, 6.234], [0.765, 8.012, 6.174], [6.924, 6.88, 10.134], [1.303, 0.606, 6.663], [10.314, 9.224, 5.563], [7.337, 1.863, 13.943], [5.412, 8.695, 6.457], [7.575, 3.194, 5.704], [3.666, 6.34, 12.062], [7.651, 0.506, 13.204], [5.073, 2.61, 12.772], [6.571, 6.471, 11.633], [8.912, 1.727, 10.822], [10.313, 4.334, 9.989], [4.936, 7.294, 7.199], [5.098, 3.971, 11.965], [0.73, 3.318, 10.854], [6.409, 2.52, 8.006], [6.594, 1.3, 9.068], [6.242, 6.45, 7.646], [2.213, 3.345, 10.244], [8.523, 5.543, 8.626], [0.535, 7.954, 11.084], [10.264, 0.127, 6.447], [8.121, 1.138, 9.546], [2.865, 7.29, 13.046], [2.438, 2.116, 13.469], [6.488, 4.844, 11.973], [8.368, 9.988, 14.241], [9.132, 2.937, 6.11], [0.816, 5.0, 6.034], [6.099, 10.469, 8.257], [2.018, 8.036, 10.343], [6.217, 2.586, 6.381], [9.75, 4.507, 8.5], [5.128, 7.088, 11.939], [9.269, 3.171, 7.715], [0.504, 5.069, 7.632], [4.152, 6.164, 6.323], [0.719, 6.55, 5.47], [4.455, 9.302, 10.457], [3.755, 4.588, 6.553], [3.998, 4.89, 12.748], [2.544, 9.824, 8.628], [3.454, 4.271, 8.117], [0.556, 9.073, 12.223], [7.463, 6.754, 8.639], [8.316, 3.11, 11.259], [0.079, 1.8, 10.624], [3.888, 0.28, 6.633], [4.923, 3.544, 6.055], [3.258, 8.676, 9.527], [9.679, 10.195, 7.91], [8.019, 4.092, 18.025], [2.468, 2.081, 23.458], [10.243, 2.072, 23.653], [3.873, 7.322, 23.948], [2.501, 0.324, 25.409], [7.752, 0.324, 25.41], [6.121, 3.792, 18.571], [4.469, 0.961, 14.754], [10.236, 5.569, 23.657], [7.746, 3.823, 25.424], [3.312, 5.867, 19.587], [0.987, 9.346, 20.074], [0.554, 6.984, 18.324], [5.686, 7.695, 18.323], [9.12, 3.819, 23.949], [2.497, 3.821, 25.419], [0.062, 0.318, 25.468], [6.177, 5.383, 20.056], [2.46, 5.567, 23.461], [6.144, 2.368, 17.155], [7.71, 5.567, 23.463], [10.27, 7.533, 20.096], [7.719, 2.083, 23.463], [10.243, 9.067, 23.649], [4.061, 2.348, 19.184], [3.742, 7.25, 21.85], [1.21, 2.072, 25.041], [7.749, 7.32, 25.414], [0.958, 4.388, 20.473], [5.308, 7.327, 25.478], [7.675, 5.808, 21.323], [10.075, 10.1, 15.768], [6.309, 2.824, 20.453], [3.754, 3.768, 21.776], [3.873, 3.823, 23.948], [6.461, 2.075, 25.045], [4.989, 9.072, 23.656], [9.183, 2.148, 19.806], [2.614, 3.275, 16.326], [1.337, 9.585, 14.637], [8.953, 7.392, 21.841], [8.607, 3.937, 21.699], [10.333, 1.424, 14.812], [0.058, 7.32, 25.473], [5.364, 6.763, 16.693], [5.312, 0.323, 25.471], [9.124, 7.318, 23.945], [5.306, 3.823, 25.477], [7.886, 1.978, 21.363], [3.878, 0.325, 23.944], [2.497, 7.32, 25.416], [6.456, 5.572, 25.048], [4.994, 2.076, 23.656], [4.923, 7.082, 20.036], [4.986, 5.575, 23.662], [2.544, 8.974, 21.345], [2.467, 9.071, 23.46], [4.495, 2.005, 21.007], [2.413, 5.388, 21.304], [6.439, 7.582, 21.315], [1.209, 9.068, 25.041], [9.011, 5.876, 19.775], [7.719, 9.07, 23.461], [9.797, 4.016, 19.426], [0.055, 3.819, 25.475], [9.13, 0.32, 23.943], [6.459, 9.072, 25.043], [3.574, 0.296, 21.747], [8.98, 0.272, 21.807], [1.205, 5.567, 25.045], [6.447, 0.409, 21.185], [7.571, 9.252, 21.377], [4.018, 1.682, 16.951], [3.187, 5.804, 10.54], [9.179, 4.296, 14.821], [1.276, 7.148, 21.342], [9.844, 0.181, 19.012], [3.688, 9.272, 14.811], [3.288, 7.143, 16.525], [2.358, 5.175, 17.482], [7.799, 6.837, 12.593], [3.7, 8.761, 19.78], [0.51, 3.634, 12.415], [1.007, 3.471, 14.842], [0.187, 4.088, 17.694], [3.868, 0.359, 12.319], [7.277, 6.363, 16.106], [9.439, 5.875, 16.713], [0.707, 10.081, 17.375], [8.077, 2.449, 15.984], [3.55, 10.037, 16.827], [2.326, 8.651, 17.991], [8.714, 8.908, 19.718], [0.988, 5.671, 15.499], [5.477, 8.075, 15.11], [0.741, 0.63, 12.891], [4.891, 4.93, 17.442], [8.958, 4.723, 12.618], [8.799, 0.562, 17.009], [9.634, 8.024, 15.55], [0.852, 7.397, 14.032], [7.542, 7.93, 14.516]]}, "notes_on_the_results": {"known_limit": "Where our DFT code holds a lanthanide's 4f shell in the core, it uses pslibrary's PAW files with an added f projector. That projector was set by agreement with VASP, so a repeat in VASP isn't wholly independent. "}, "run_times": ["melt and quench of 2 cells with the learned potential PET-MAD, 64 runs (174 atoms): 2,109 to 6,602 s each on 4 vCPUs (AMD EPYC, Intel Xeon).", "r²SCAN relaxation in our DFT code, 126 runs (174 atoms): 210 to 1,578 s each on 16 vCPUs (AMD EPYC, Intel Xeon).", "HSE06 single point in our DFT code, 4 runs (174 atoms): 785 to 1,140 s each on 16 vCPUs (AMD EPYC, Intel Xeon)."]}